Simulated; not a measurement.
{"formula": "Cu2CdSnSe2S2", "space_group": "Fmm2", "property": "infrared spectrum", "method": {"name": "r²SCAN, from the harmonic vibrations at Γ and the Born charges", "program": "dft", "known_error": "In our tests of r²SCAN on 200 measured infrared and Raman lines of 41 crystals, half of the frequencies were within 1.6% and nine in ten within 7%, soft ones worst, but no intensity was compared with a measurement."}, "notes": ["By symmetry, the optical modes are 3A2, seen in Raman spectra alone; and 6A1 + 6B1 + 6B2, seen in both Raman and infrared spectra.", "Only a few kinds of bond are examined in naming a mode's motion, so it may also stretch others.", "The lines are at their harmonic, transverse frequencies. Stability away from Γ wasn't calculated. Intensities are areas, averaged over directions and for a mole of the formula as it's written. A relative one has the largest as 100, and is null where symmetry forbids the line. Brackets give the direction of the field that is absorbed. Only the main shares of the kinetic energy are given.", "The values leave out spin–orbit coupling.", "The remaining notes are on the crystal's structure and ground state.", "r²SCAN puts Cu's and Ag's filled d levels too high, so such a compound's gap is typically 0.6 to 1.1 eV too narrow, and can close."], "caution": "Some of these results are doubtful; see the notes after them.", "values": {"infrared_active_lines": 18, "strongest_line_cm-1": null}, "structure": {"cell": {"a": 8.08, "b": 8.071, "c": 11.194}, "sites": [["Cu", "8b", 0.25, 0.25, 0], ["Cd", "4a", 0, 0, 0.2282], ["Sn", "4a", 0, 0, 0.7345], ["Se", "8d", 0.2464, 0, 0.8776], ["S", "8c", 0, 0.2393, 0.5976]], "relaxed_in": "r²SCAN", "starting_structure": "a calculated one from the Open Quantum Materials Database"}, "ground_state": {"method": "r²SCAN", "program": "dft", "energy_above_hull_meV_per_atom": 20, "magnetic_order": "none"}, "notes_on_the_results": {"notes": ["In r²SCAN the least direct gap is only 0.19 eV, under our limit of 0.3 eV, below which the response to a field may not be converged. So the spectrum's numbers are only as calculated, and none but the number of lines counts as a value.", "The second strongest line, at 310 cm⁻¹, is 80% as strong as the strongest, so a small error could make them change places.", "The Born charges, as means over directions and each element's atoms, are 1.02 for Cu, 2.37 for Cd, 3.01 for Sn, −1.66 for Se and −2.05 for S. A line's dipole needn't follow from the mean Born charges, since their principal values run from −2.34 to −0.99 for Se and from −2.90 to −1.33 for S.", "The highest longitudinal wave lies at 323 cm⁻¹."]}, "run_times": {"this_property": ["r²SCAN DFPT Γ-point phonons, permittivity and Born charges with their ground state (8 atoms, 200 k-points, 10×10×10 k-mesh for the density and further k-points of its own for the field's response): 1.9 min on 16 vCPUs (AMD EPYC)."]}}